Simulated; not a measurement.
{"formula": "Na6CoS4", "space_group": "P6_3mc", "property": "Raman spectrum", "method": {"name": "harmonic modes at Γ, from force constants by displacements in r²SCAN", "program": "The DFT code, with our own scripts for the modes and their symmetries", "known_error": "In our tests on 11 magnets with a gap, ten of them with a U, half of 62 measured Raman lines were met within 1.2%, and nine in ten within 3.8%."}, "notes": ["Only a few kinds of bond are examined in naming a mode's motion, so it may also stretch others.", "At third order the DFT code takes a magnet only in a GGA without a U, whose gap is usually far too narrow, and the response may then be several times too large.", "The magnetic order has less symmetry than the atoms, and the modes are averaged over its domains, so any splitting that it causes is left out.", "Scattering by magnons is left out.", "The remaining notes are on the crystal's structure and ground state.", "r²SCAN can choose the wrong magnetic order, or give one to a crystal that really has none."], "caution": "The crystal's structure or ground state is in some doubt; see the notes after the results.", "values": {"lines_allowed_by_symmetry": 28, "strongest_line_cm-1": null, "strongest_line_percent_of_area": null, "strongest_line_efficiency_1e-9_per_cm_per_sr": null, "total_efficiency_1e-9_per_cm_per_sr": null, "lines": [{"frequency_cm-1": 79, "symmetry": "E2", "kinetic_energy_and_motion": "Na 52%, S 43%"}, {"frequency_cm-1": 99, "symmetry": "E2", "kinetic_energy_and_motion": "S 35%, Co 35%, Na 31%"}, {"frequency_cm-1": 106, "symmetry": "E2", "kinetic_energy_and_motion": "Na 79%"}, {"frequency_cm-1": 107, "symmetry": "E1", "kinetic_energy_and_motion": "Na 71%, S 29%"}, {"frequency_cm-1": 112, "symmetry": "E1", "kinetic_energy_and_motion": "Na 69%, S 16%"}, {"frequency_cm-1": 129, "symmetry": "E2", "kinetic_energy_and_motion": "Na 95%"}, {"frequency_cm-1": 134, "symmetry": "A1", "kinetic_energy_and_motion": "Na 66%, Co 29%"}, {"frequency_cm-1": 138, "symmetry": "E2", "kinetic_energy_and_motion": "Na 93%"}, {"frequency_cm-1": 151, "symmetry": "A1", "kinetic_energy_and_motion": "Na 85%"}, {"frequency_cm-1": 155, "symmetry": "E1", "kinetic_energy_and_motion": "Na 66%, Co 24%"}, {"frequency_cm-1": 158, "symmetry": "E1", "kinetic_energy_and_motion": "Na 90%"}, {"frequency_cm-1": 161, "symmetry": "E2", "kinetic_energy_and_motion": "S 59%, Na 35%"}, {"frequency_cm-1": 165, "symmetry": "A1", "kinetic_energy_and_motion": "Na 95%"}, {"frequency_cm-1": 168, "symmetry": "E1", "kinetic_energy_and_motion": "S 51%, Na 45%"}, {"frequency_cm-1": 176, "symmetry": "A1", "kinetic_energy_and_motion": "Na 63%, S 27%"}, {"frequency_cm-1": 185, "symmetry": "E2", "kinetic_energy_and_motion": "Na 68%, S 32%"}, {"frequency_cm-1": 185, "symmetry": "E1", "kinetic_energy_and_motion": "Na 77%, S 22%"}, {"frequency_cm-1": 189, "symmetry": "E1", "kinetic_energy_and_motion": "S 83%; bends CoS₄ groups"}, {"frequency_cm-1": 207, "symmetry": "A1", "kinetic_energy_and_motion": "S 51%, Na 45%"}, {"frequency_cm-1": 207, "symmetry": "E2", "kinetic_energy_and_motion": "S 52%, Na 47%"}, {"frequency_cm-1": 208, "symmetry": "E1", "kinetic_energy_and_motion": "S 59%, Na 38%"}, {"frequency_cm-1": 223, "symmetry": "E2", "kinetic_energy_and_motion": "Na 55%, S 40%"}, {"frequency_cm-1": 234, "symmetry": "E2", "kinetic_energy_and_motion": "S 52%, Na 35%"}, {"frequency_cm-1": 249, "symmetry": "E1", "kinetic_energy_and_motion": "Na 81%, S 17%"}, {"frequency_cm-1": 287, "symmetry": "E2", "kinetic_energy_and_motion": "S 67%, Co 25%; stretches Co–S antisymmetrically"}, {"frequency_cm-1": 293, "symmetry": "A1", "kinetic_energy_and_motion": "S 75%, Co 22%; stretches Co–S antisymmetrically"}, {"frequency_cm-1": 300, "symmetry": "E1", "kinetic_energy_and_motion": "S 65%, Co 28%; stretches Co–S antisymmetrically"}, {"frequency_cm-1": 300, "symmetry": "A1", "kinetic_energy_and_motion": "S 97%; stretches Co–S symmetrically"}], "optical_modes_by_where_symmetry_allows_them": {"Raman": "11E2", "Raman and infrared": "7A1 + 10E1", "neither Raman nor infrared": "3A2 + 8B1 + 3B2"}}, "structure": {"cell": {"a": 8.859, "c": 6.85}, "sites": [["Na", "6c", 0.1472, 0.8528, 0], ["Na", "6c", 0.4696, 0.5304, 0.3273], ["Co", "2b", "1/3", "2/3", 0.7115], ["S", "2b", "1/3", "2/3", 0.0507], ["S", "6c", 0.1893, 0.8107, 0.6044]], "relaxed_in": "r²SCAN", "starting_structure": "a measured one from the Crystallography Open Database"}, "ground_state": {"method": "r²SCAN", "program": "dft", "energy_above_hull_meV_per_atom": 0, "magnetic_order": "antiferromagnetic"}, "notes_on_the_results": {"notes": ["The run for the Raman lines' strengths gave no result.", "A separate calculation of its harmonic spectrum, by frozen waves, found no imaginary mode at its own wavevectors.", "The remaining notes are on the crystal's structure and ground state.", "Without a U, the gap in r²SCAN of a compound with moments on an open d shell can be several times too narrow."]}, "run_times": {"this_property": ["r²SCAN finite-difference Γ-point phonons with their ground state (44 atoms, 16 k-points, spin-polarised): 43 min on 16 vCPUs (Intel Xeon).", "PBEsol single point (44 atoms, 12 k-points, spin-polarised): 40 s on 4 vCPUs (Intel Xeon).", "PBEsol DFPT Raman tensors and χ⁽²⁾ with their ground state, stopped by an error (44 atoms, 24 k-points, spin-polarised): 44 min on 16 vCPUs (Intel Xeon).", "Together these used 23 vCPU-hours."]}}